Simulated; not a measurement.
{"formula": "Sr8NiPd2", "space_group": "C2/m", "property": "electric field gradients and quadrupole couplings", "method": {"name": "r²SCAN+rVV10", "program": "our DFT code", "known_error": "These runs use our DFT code's usual PAW data, as the ground state did."}, "notes": ["The gradients are for atoms at rest. Vzz is the tensor's principal value of largest size. A coupling is the size of eQVzz/h, for the isotope's tabulated quadrupole moment Q (Stone, IAEA, INDC(NDS)-0833, 2021). A site's number counts its element's sites in the structure's order.", "The gradients are those of the magnetic state, whose order, uneven filling of the orbitals or slight distortion can give a site a gradient or an asymmetry that the structure's symmetry forbids. Where it makes a site's atoms differ, the largest is given. An NQR line leaves out the hyperfine field of that order, which would split it."], "caution": "Some of these results are doubtful; see the notes after them.", "structure": {"cell": {"a": 14.24, "b": 7.874, "c": 8.054, "beta": 89.67}, "sites": [["Sr", "4i", 0.1982, 0, 0.1159], ["Sr", "4i", 0.2881, 0, 0.6031], ["Sr", "8j", 0.0374, 0.2411, 0.7428], ["Ni", "2a", 0, 0, 0], ["Pd", "4i", 0.0959, 0, 0.4513]], "relaxed_in": "r²SCAN+rVV10", "starting_structure": "a calculated one from the Alexandria database"}, "values": {"sites": {"Sr1": {"Vzz_1e21_V_per_m2": 2.86, "asymmetry": 0.53, "isotope": "87Sr", "quadrupole_coupling_size_MHz": 21.1, "highest_NQR_line_MHz": 3.43}, "Sr2": {"Vzz_1e21_V_per_m2": -2.71, "asymmetry": 0.85, "isotope": "87Sr", "quadrupole_coupling_size_MHz": 20.0, "highest_NQR_line_MHz": 3.13}, "Sr3": {"Vzz_1e21_V_per_m2": 2.71, "asymmetry": 0.97, "isotope": "87Sr", "quadrupole_coupling_size_MHz": 20.0, "highest_NQR_line_MHz": 3.06}, "Ni": {"Vzz_1e21_V_per_m2": 1.62, "asymmetry": 0.87, "Vzz_axis": "along c", "isotope": "61Ni", "quadrupole_coupling_size_MHz": 6.33, "highest_NQR_line_MHz": 3.54}, "Pd": {"Vzz_1e21_V_per_m2": 6.37, "asymmetry": 0.51, "isotope": "105Pd", "quadrupole_coupling_size_MHz": 102, "highest_NQR_line_MHz": 29.2}}}, "ground_state": {"method": "r²SCAN+rVV10", "program": "our DFT code", "energy_above_hull_meV_per_atom": 105, "magnetic_order": "ferromagnetic", "kind_of_order_is_decided_in_this_method": false}, "notes_on_the_results": {"notes": ["The gradient at Pd is what is left of large parts that cancel. In our repeats of gradients over 0.3 × 10²¹ V/m² that passed our other checks, our DFT code's and VASP's sizes differed by over a quarter at 3 of 36 sites of Pd.", "The gradient at Ni is less sure than the known error says. In our repeats of gradients over 0.3 × 10²¹ V/m² that passed our other checks, our DFT code's and VASP's sizes differed by over a quarter at 17 of 48 sites of Ni, against 4% of the sites of most other elements.", "At Sr1, Sr2, Sr3 and Pd, a coarser mesh of k-points may change the gradient by up to a quarter, or by 0.04 × 10²¹ V/m² where it is small.", "Where the asymmetry is near 1, Vzz's sign and axis say little.", "The remaining notes are on the crystal's structure and ground state.", "The magnetic order is undecided, since no order with opposed spins was tried. DFT often gives a metal weak moments that the real one lacks, so this one's may not be real."]}, "run_times": {"this_property": ["Our DFT code, r²SCAN+rVV10 single point with electric field gradients (11 atoms, 448 k-points, spin-polarised): 11 min on 16 vCPUs (Intel Xeon).", "Our DFT code, r²SCAN+rVV10 single point with electric field gradients on a coarser k-mesh as a check (11 atoms, 200 k-points, spin-polarised): 3.0 min on 16 vCPUs (Intel Xeon).", "Together these used 3.7 vCPU-hours."]}}